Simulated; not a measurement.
{"formula": "ScMgAu2Si2", "space_group": "P-6m2", "property": "Mössbauer parameters", "of": {"nucleus": "197Au"}, "method": {"name": "r²SCAN", "program": "dft", "known_error": "Those of linear gold(I) were 11 to 38% too small, and those of square-planar gold(III) up to 1.9 mm/s off, most of all where the measured one is near zero."}, "notes": ["Spin–orbit coupling is left out, which can move the gradients at and beside Au. In our tests it moved some heavy elements' by next to nothing, and Bi's in Bi₂Se₃ by over half.", "The line was fitted to shifts from −1.47 to +2.45 mm/s, so one outside that range may be further off."], "structure": {"cell": {"a": 4.189, "c": 6.906}, "sites": [["Sc", "1a", 0, 0, 0], ["Mg", "1b", 0, 0, 0.5], ["Au", "2h", "1/3", "2/3", 0.2832], ["Si", "2i", "2/3", "1/3", 0.1978]], "relaxed_in": "r²SCAN", "starting_structure": "a calculated one, made by putting other elements into a structure from the Materials Project or the Crystallography Open Database and relaxing it with the learned potential PET-OMat"}, "values": {"sites": {"Au": {"isomer_shift_mm_per_s": null, "quadrupole_splitting_mm_per_s": 0.72, "Vzz_1e21_V_per_m2": 6.76, "asymmetry": 0, "Vzz_axis": "along c"}}}, "ground_state": {"method": "r²SCAN", "program": "dft", "energy_above_hull_meV_per_atom": 0, "magnetic_order": "none"}, "notes_on_the_results": {"notes": ["The parameters are for atoms at rest. Velocities are for the γ ray of 77.3 keV. The splitting has the sign of eQVzz, for the ground level's tabulated quadrupole moment Q of +547 mb (Stone, IAEA, INDC(NDS)-0833, 2021).", "At Au the isomer shift comes out as +3.55 mm/s.", "By Löwdin's projections in the DFT code, Au's d orbitals hold 9.61 electrons, and dxy + dx²−y² − (dxz + dyz)/2 − dz² is −0.09, with z along the axis of Vzz. These counts move charge from anions to cations, so they compare only between sites with like neighbours, and to about 0.03 electron. A positive imbalance makes Vzz more positive, but uneven p orbitals, which aren't counted, often outweigh it.", "The isomer shift is against a source in Pt, from the density at the nucleus by a straight line that is fitted to the measured shifts of 12 sites. It misses those by nearly a fifth of their range, so the shift isn't given as a value."]}, "run_times": {"this_property": ["r²SCAN single point with electric field gradients (6 atoms, 4,800 k-points): 34 s on 4 vCPUs (Intel Xeon).", "r²SCAN single point with electric field gradients on a coarser k-mesh as a check (6 atoms, 2,025 k-points): 27 s on 4 vCPUs (Intel Xeon).", "r²SCAN single point (6 atoms, 1,008 k-points): 15 s on 4 vCPUs (AMD EPYC).", "Together these used 5.1 vCPU-minutes."]}}